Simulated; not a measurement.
{"formula": "La3Si6N11", "space_group": "P4bm", "property": "Seebeck coefficient against doping and temperature", "of": {"carriers": "electrons"}, "method": {"name": "Boltzmann equation at a constant relaxation time, on r²SCAN's bands with spin–orbit coupling", "program": "The DFT code and BoltzTraP2 26.3.1", "known_error": "In our only tests with gaps over 1 eV in r²SCAN, on three oxides and TiCoSb, whose gaps reach 2.2 eV, it fell short of all 14 measured coefficients, typically by a third. Our checks add no k-points between the lines that a note describes, so a value can occasionally be off by several times what they show, above all where many bands cross near an edge, as in a supercell."}, "notes": ["Each mass is that of one parabolic band with as many electrons and the same conductivity or Seebeck coefficient.", "While one sign of carrier conducts, the coefficient depends on how the relaxation time changes with energy, and not on its length. The second set of values has scattering in proportion to the density of states, which in doped crystals missed measurements by more, nearly always falling short, and sometimes had the wrong sign.", "The highest power factor is sought among the dopings of 10¹⁷ to 10²¹ per cm³ that give the coefficient the carriers' own sign, and leave the Fermi level within 0.5 eV of the gap.", "Doping only moves the Fermi level in the static crystal's bands, which is crude at 10²¹ per cm³. Phonon drag and polarons are left out, and whether the crystal can be so doped or so heated isn't calculated.", "The remaining notes are on the crystal's structure and ground state.", "The gap in r²SCAN is typically 20 to 30% too narrow, by our tests."], "caution": "Some of these results are doubtful; see the notes after them.", "structure": {"cell": {"a": 10.197, "c": 4.85}, "sites": [["La", "2a", 0, 0, 0], ["La", "4c", 0.181, 0.681, 0.0132], ["Si", "4c", 0.3833, 0.8833, 0.0442], ["Si", "8d", 0.0783, 0.2094, 0.5344], ["N", "2b", 0.5, 0, 0.0696], ["N", "4c", 0.3463, 0.8463, 0.6981], ["N", "8d", 0.0744, 0.233, 0.1817], ["N", "8d", 0.0799, 0.822, 0.6406]], "relaxed_in": "r²SCAN", "starting_structure": "a measured one from the Crystallography Open Database"}, "values": {"net_doping_per_cm3": [1e+18, 1e+19, 1e+20, 1e+21], "seebeck_coefficient_microvolt_per_K": {"300 K": [-701, -502, -307, -128], "600 K": [-764, -566, -367, -169], "900 K": [-792, -594, -395, -195]}, "seebeck_coefficient_with_scattering_by_density_of_states_microvolt_per_K": {"300 K": [-641, -443, -249, -86], "600 K": [-727, -529, -331, -140], "900 K": [-766, -568, -370, -172]}, "seebeck_coefficient_by_axis_microvolt_per_K": {"a": {"300 K": [-701, -503, -307, -128], "600 K": [-763, -565, -366, -168], "900 K": [-790, -591, -392, -192]}, "c": {"300 K": [null, null, null, null], "600 K": [null, null, null, null], "900 K": [null, null, null, null]}}, "conductivity_over_relaxation_time_1e18_per_ohm_m_s": {"300 K": [0.0099, 0.099, 0.97, 8.4], "600 K": [0.0069, 0.068, 0.68, 6.0], "900 K": [0.0049, 0.048, 0.48, 4.3]}, "conductivity_over_relaxation_time_by_axis_1e18_per_ohm_m_s": {"a": {"300 K": [0.015, 0.15, 1.4, 12], "600 K": [0.01, 0.1, 1.0, 8.9], "900 K": [0.0071, 0.071, 0.7, 6.3]}, "c": {"300 K": [null, null, null, null], "600 K": [null, null, null, null], "900 K": [null, null, null, null]}}, "fermi_level_above_the_conduction_band_bottom_eV": {"300 K": [-0.15, -0.09, -0.03, 0.05], "600 K": [-0.36, -0.24, -0.12, 0.02], "900 K": [-0.59, -0.41, -0.23, -0.04]}, "conductivity_mass_in_electron_masses": {"300 K": [2.8, 2.8, 2.9, 3.4], "600 K": [4.1, 4.1, 4.2, 4.7], "900 K": [5.8, 5.8, 5.9, 6.5]}, "seebeck_mass_in_electron_masses": {"300 K": [5.0, 5.0, 5.0, 4.9], "600 K": [4.1, 4.1, 4.0, 3.7], "900 K": [3.4, 3.4, 3.3, 3.1]}, "highest_power_factor_over_relaxation_time_1e10_W_per_m_K2_s": {"300 K": 14, "600 K": 18, "900 K": 17}, "doping_at_that_power_factor_per_cm3": {"300 K": 6e+20, "600 K": 8e+20, "900 K": 1e+21}, "seebeck_coefficient_at_that_power_factor_microvolt_per_K": {"300 K": -164, "600 K": -192, "900 K": -198}, "gap_of_these_bands_eV": 3.45}, "ground_state": {"method": "r²SCAN", "program": "dft", "energy_above_hull_meV_per_atom": 0, "magnetic_order": "none"}, "notes_on_the_results": {"notes": ["The bands have a gap of 3.45 eV, against a gap of 3.45 eV without spin–orbit coupling. r²SCAN puts empty f bands too low and filled ones too high, so these results would be unreliable if the narrow f bands of La lay near a band edge, which this calculation doesn't tell.", "Within 0.3 eV of their bottom, the conduction bands have minima at Z (one valley), at Z (one valley, 0.03 eV higher), at R (2 valleys, in one spin–orbit branch, 0.15 eV higher), at a point near k = (0.14, 0.14, 0) (one valley, in one spin–orbit branch, 0.20 eV higher) and further off at other points. Here k is in the reciprocal axes of the conventional cell. Valleys with a barrier of under 15 meV between them count as one. Where the coupling parts the spins, a valley that is named for a point may lie beside it. Where two bands cross, the interpolation can make the crossing look like a valley.", "The sums count the calculated bands' states within 1.2 eV of the band edges, with BoltzTraP2's limit on the Fermi function's argument (fd._FD_XMAX) set to 60. For the second set, our script finds the mean squared velocity at each energy in bins of 0.005 meV, on up to eight randomly shifted k-meshes. Some of the higher conduction bands in that range were left out, which can make the values at 900 K slightly off.", "BoltzTraP2 interpolated the bands from 174 k-points that symmetry leaves distinct, and misses further points near the edges by about 1 meV. The crystal's lattice planes lie up to 10.2 Å apart, so each k-point near a band edge was put on a line of 12 across the zone, at right angles to those planes. As a check, the sums were repeated with lines of half as many, with other random shifts. That changes the given tables of Seebeck coefficients and conductivities by 3% or less, with a coefficient's size taken as at least 86 μV/K and at most 500. Any that it changes by over 5%, or doesn't give, is null, as is an axis's coefficient wherever its conductivity is. So is any mass or power factor that rests on one, or itself changes by over 10%, or whose best doping isn't settled.", "The values without an axis are for grains of all orientations side by side. It can conduct under 5% as well along c as it does at best, so the coefficient there is of little use."]}, "run_times": {"this_property": ["r²SCAN+SOC single point with band energies, 2 runs (40 atoms, 24 k-points): 46 s (bands at 15 k-points) and 2.3 min (bands at 77 k-points) on 16 vCPUs (AMD EPYC).", "r²SCAN+SOC single point with band energies (40 atoms, 24 k-points, bands at 120 k-points): 9.3 min on 16 vCPUs (Intel Xeon).", "BoltzTraP2, band interpolation and Boltzmann transport, 2 runs (40 atoms, 102 bands): 51 s (174 irreducible k-points) and 54 s (72 irreducible k-points) on 4 vCPUs (AMD EPYC).", "BoltzTraP2, band interpolation and search for valleys (40 atoms, 102 bands, 60 irreducible k-points): 3 s on 4 vCPUs (AMD EPYC).", "Together these used 3.4 vCPU-hours."]}}